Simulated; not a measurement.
{"formula": "Cs4AtBr3", "space_group": "Cmmm", "property": "refractive index and optical absorption", "method": {"name": "r²SCAN+rVV10 by independent particles, moved to HSE06's gap, without excitons, local fields, phonons or spin–orbit coupling", "program": "dft", "known_error": "In our tests on 54 crystals with direct gaps over 1.2 eV, it missed the refractive index measured below the gap by 3% on average, while Abbe numbers were about a quarter too high, and absorption near the edge was often only half the measured."}, "notes": ["If p, d or f levels of At form a band edge, spin–orbit coupling mixes them, which can shrink the spread between polarisations.", "The onsets rest on HSE06's gap, which is too narrow in such halides, and leave out excitons, which lower a real edge and so take back part of that error. In our tests on five, that gap lay from 1.5 eV under the measured edge of absorption to 0.3 above it.", "The remaining notes are on the crystal's structure and ground state.", "Nearly all the compounds of At from which the hull is built are copies of like elements' compounds, so a missing competing phase is likelier than usual.", "Spin–orbit coupling, left out unless a result names it, is strong in At. In our r²SCAN tests it raised four astatides' formation energies by 0.2 eV per At atom, lowered KAtF₄'s by as much, and narrowed the astatides' gaps by up to 0.9 eV.", "The gap in r²SCAN+rVV10 is typically 20 to 30% too narrow, by our tests.", "With spin–orbit coupling a gap in r²SCAN+rVV10 is usually too narrow, so it needn't be nearer the real one than the gap without."], "caution": "Some of these results are doubtful; see the notes after them.", "structure": {"cell": {"a": 10.431, "b": 14.766, "c": 5.223}, "sites": [["Cs", "4g", 0.2336, 0, 0], ["Cs", "4j", 0, 0.2422, 0.5], ["At", "2c", 0.5, 0, 0.5], ["Br", "2d", 0, 0, 0.5], ["Br", "4e", 0.25, 0.25, 0]], "relaxed_in": "r²SCAN+rVV10", "starting_structure": "a guess, made by putting other elements into another crystal's structure, with its cell estimated from like compounds, by learned potentials and a fit to DFT's volumes"}, "values": {"refractive_index_at_long_wavelengths": 1.67, "electronic_permittivity": 2.78, "refractive_index_at_589_nm": 1.7, "birefringence_at_long_wavelengths": 0.002, "birefringence_at_589_nm": 0.002, "abbe_number": 30, "onset_of_direct_absorption_at_1_per_μm_eV": 4.77, "onset_above_band_gap_eV": 0.18, "onset_of_direct_absorption_at_10_per_μm_eV": 5.44, "direct_absorption_at_589_nm_per_μm": 0, "efficiency_of_an_ideal_solar_cell_0.5_μm_thick_by_direct_absorption_percent": 0.0}, "ground_state": {"method": "r²SCAN+rVV10", "program": "dft", "energy_above_hull_meV_per_atom": 54, "magnetic_order": "none"}, "notes_on_the_results": {"notes": ["Every transition is moved up by 0.54 eV, which makes the least direct gap 4.59 eV, as in HSE06. That is also its band gap.", "The transition across r²SCAN+rVV10's least direct gap, at Γ, is allowed: its Kane energy 2|p|²/m is 1.04 eV, as a mean over polarisations (0.00 along a, 0.00 along b and 3.1 along c).", "Some polarisation reaches 1 per μm at 4.63 eV, and at 4.80 eV all of them do, a spread of 0.18 eV. By axis, it is first reached at 4.80 eV along a, 4.79 eV along b and 4.63 eV along c.", "Up to 12 eV, the mean ε₂, smoothed by 0.1 eV, has peaks of 3.0 at 6.8 eV and 3.3 at 9.0 eV.", "Spin–orbit coupling, which is left out, narrows the least direct gap by 0.73 eV, and may move the onsets by as much."]}, "run_times": {"this_property": ["HSE06 single point with band energies (8 atoms, 12 k-points, bands at 5 k-points): 15 s on 16 vCPUs (AMD EPYC).", "r²SCAN+rVV10 single point with independent-particle optics, 2 runs (8 atoms, 54 k-points): 47 s (1 k-point for the optics, 29 empty bands) and 7.7 min (66 empty bands, k·p interpolation between the k-points) on 4 vCPUs (Intel Xeon).", "Together these used 38 vCPU-minutes."]}}